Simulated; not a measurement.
{"formula": "InSbS3", "space_group": "Pnma", "property": "point defect", "of": {"defect": "Sn on Sb's site"}, "method": {"name": "r²SCAN+rVV10 supercell at one k-point, searched from several starting structures in PBEsol, corrected for its size, and set against HSE06's band edges, with the energies of the states that are stable or nearly so from a larger supercell of 120 atoms", "program": "VASP 6.6.1, with our DFT code for the band edges and the permittivity, and pydefect 0.10.1 for the correction", "known_error": "Twenty donors' levels were 0.15 eV from measured ones on average, but the seven deeper than 0.1 eV were 0.4 off and the worst 1.4; formation energies were 0.5 eV off for Schottky and Frenkel pairs, nearly all in halides, and a like calculation of neutral oxygen vacancies was 0.8 eV off; those tests had no larger supercell."}, "notes": ["Charges from +1 to −1 were calculated, in a supercell of 60 atoms whose images lie 10.1 Å apart. There, at one mean-value k-point, away from Γ, VASP relaxed twelve defect structures with PBEsol, and then, with r²SCAN+rVV10, the best at each charge that the defect held. A relaxation stops, often at its first step in the second functional, once it is predicted to gain under 4 meV more in the first or 8 meV in the second, and that gain is counted. One that runs out of steps may have up to 50 meV left. The size correction (after Kumagai and Oba) uses a static permittivity of 16 to 37 by axis.", "Only the nearest neighbours are listed, so longer bonds may be left out.", "The remaining notes are on the crystal's structure and ground state.", "The gap in r²SCAN+rVV10 is typically 20 to 30% too narrow, by our tests."], "caution": "Some of these results are doubtful; see the notes after them.", "structure": {"cell": {"a": 9.325, "b": 3.824, "c": 13.277}, "sites": [["In", "4c", 0.1526, 0.25, 0.0438], ["Sb", "4c", 0.0268, 0.25, 0.6505], ["S", "4c", 0.001, 0.25, 0.8833], ["S", "4c", 0.1587, 0.25, 0.484], ["S", "4c", 0.3094, 0.25, 0.2082]], "relaxed_in": "r²SCAN+rVV10", "starting_structure": "a calculated one from the Materials Project"}, "values": {"host_band_gap_eV": 2.14, "stable_charges": [1, -1], "further_charges_may_be_stable": true, "transition_levels": [{"charges": "+1/-1", "above_valence_band_eV": 0.82, "below_conduction_band_eV": 1.31}], "formation_energy_with_fermi_level_at_valence_band_top_eV": {"+1": -0.16, "0": 0.71, "-1": 1.48}, "formation_energy_with_fermi_level_in_mid_gap_eV": 0.42, "growth_for_these_energies": {"favours_the_defect": "most", "chemical_potentials_from_elements_at_0_K_eV": {"Sn": -0.45, "Sb": 0.0}, "in_equilibrium_with": ["solid In₂S₃ from the Materials Project", "solid Sn₂S₃ from the Materials Project"]}, "capture_of_a_carrier": {"charge_before": 0, "captures": "electron", "zero_phonon_line_eV": 1.36, "relaxation_energy_eV": 0.45, "mean_phonon_energy_meV": 25, "huang_rhys_factor": 17.7, "classical_barrier_to_nonradiative_capture_eV": 0.47, "emission_peak_if_radiative_eV": 0.92, "emission_width_at_300_K_eV": 0.37}}, "ground_state": {"method": "r²SCAN+rVV10", "program": "our DFT code", "energy_above_hull_meV_per_atom": 0, "magnetic_order": "none"}, "notes_on_the_results": {"notes": ["Aligned by the mean electrostatic potential, HSE06's valence-band top lies 0.30 eV below r²SCAN+rVV10's, and its conduction-band bottom 0.21 eV above r²SCAN+rVV10's, whose gap is 1.62 eV with the supercell's settings. These values leave out spin–orbit coupling, which narrows the ground state's gap by 0.03 eV. Unless it is said below, a deep level stays put while those edges move, so its depth changes by that edge's shift.", "With r²SCAN+rVV10, VASP also relaxed the states that are stable or nearly so in a larger supercell, of 120 atoms whose images lie 14.8 Å apart, and corrected them likewise. That changed their energies by +0.04 eV at +1, −0.02 eV at 0, 0.00 eV at 0 with the hole trapped, +0.01 eV at 0 with the hole trapped in another way and −0.03 eV at −1. The results include those changes, while the structures, the relaxation that follows a capture and any other state's energy are the first cell's. Counting from the valence-band top, the first cell alone gave (+1/−1) at 0.86 eV.", "The level (+1/−1) takes more than one electron at once, but there the charge 0 lies 0.05 eV higher, so near that a negative U isn't shown.", "At a charge of −1, it has 6 S at 2.70 to 3.14 Å, where Sb had 6 S at 2.53 to 3.14 Å. At a charge of +1, it has 5 S at 2.41 to 2.61 Å, where Sb had 3 S at 2.53 to 2.56 Å, and lies 0.7 Å off the site.", "At a charge of 0 the defect can capture an electron from the conduction-band bottom, which frees 1.36 eV. The atoms then move, by 4.2 amu^½ Å in mass-weighted distance, and give 0.45 eV to phonons, so the emission peaks at 0.92 eV. Of that relaxation, 0.12 eV is the correction for the cell's size, mostly for the ions' polarisation beyond it. The motion and its forces are only those within the cell. By the forces that set off that motion, the phonons' mean energy is 25 meV, and so the Huang–Rhys factor is 18. That makes the band 0.25 eV wide at half its height in the cold, and 0.37 eV at 300 K. The two states' parabolas cross 0.47 eV up, which is the classical barrier to capture without light. Any error in HSE06's gap passes into these energies. This capture is at the level (0/−1), 0.77 eV above the valence-band top and 1.36 eV below the conduction-band bottom. That isn't among the levels above, since the state at a charge of 0 misses being stable by 0.05 eV where it comes nearest. In that state, with one unpaired electron and 34% of the atoms' spin on one Sn, it has 5 S at 2.55 to 2.97 Å, where Sb had 5 S at 2.53 to 3.14 Å. Stiff modes rule the phonons' mean energy, so the Huang–Rhys factor is a lower bound. In our tests in GaN, this method's emission peaks were 0.15 to 0.9 eV too low.", "With the Fermi level less than 0.16 eV above the valence-band top, or less than 0.65 eV below the conduction-band bottom, its energy is below zero, so it would form until it had pushed the Fermi level back.", "The remaining notes are on the crystal's structure and ground state.", "Learned potentials relaxed some other structures of this formula and put them higher, and DFT didn't calculate them, so one may still be lower."]}, "run_times": {"this_property": ["Our DFT code, r²SCAN single point, 2 runs (20 atoms): 11 s (20 k-points) and 27 s (84 k-points) on 4 vCPUs (AMD EPYC).", "Our DFT code, r²SCAN single point with band energies, 2 runs (20 atoms, 20 k-points): 8 s (bands at 24 k-points) and 14 s (bands at 67 k-points) on 16 vCPUs (AMD EPYC).", "Our DFT code, r²SCAN single point with band energies (20 atoms, 48 k-points, bands at 4 k-points): 20 s on 4 vCPUs (AMD EPYC).", "Our DFT code, HSE06 single point with band energies (20 atoms, 24 k-points, bands at 7 k-points): 4.7 min on 16 vCPUs (AMD EPYC).", "Our DFT code, r²SCAN DFPT Γ-point phonons, permittivity and Born charges with their ground state (20 atoms, 36 k-points, further k-points of its own for the field's response): 95 s on 16 vCPUs (AMD EPYC).", "pydefect, finite-size charge corrections, 25 runs: 2 to 4 s each on 4 vCPUs (AMD EPYC), summing to 74 s.", "Its runs, timed or not, include those on the perfect crystal, and any on an element, but not those behind its hull of competing phases."]}}